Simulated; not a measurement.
{"formula": "Cu2Au8Zn3", "space_group": "Cmmm", "property": "electric field gradients and quadrupole couplings", "method": {"name": "r²SCAN", "program": "dft", "known_error": "These runs use's own PAW data, which differ from the ground state's."}, "notes": ["The gradients are for atoms at rest. Vzz is the tensor's principal value of largest size. A coupling is the size of eQVzz/h, for the isotope's tabulated quadrupole moment Q (Stone, IAEA, INDC(NDS)-0833, 2021). A site's number counts its element's sites in the structure's order.", "Spin–orbit coupling is left out, which can move the gradients at and beside Au. In our tests it moved some heavy elements' by next to nothing, and Bi's in Bi₂Se₃ by over half."], "caution": "Some of these results are doubtful; see the notes after them.", "structure": {"cell": {"a": 8.977, "b": 11.102, "c": 4.514}, "sites": [["Cu", "4i", 0, 0.247, 0], ["Au", "4j", 0, 0.1281, 0.5], ["Au", "4j", 0, 0.3738, 0.5], ["Au", "8p", 0.2415, 0.3737, 0], ["Zn", "2a", 0, 0, 0], ["Zn", "4h", 0.2547, 0, 0.5]], "relaxed_in": "r²SCAN", "starting_structure": "a calculated one from the Alexandria database"}, "values": {"sites": {"Cu": {"Vzz_1e21_V_per_m2": 1.22, "asymmetry": 0.28, "isotope": "63Cu", "quadrupole_coupling_size_MHz": 6.47, "highest_NQR_line_MHz": 3.28}, "Au1": {"Vzz_1e21_V_per_m2": 17.6, "asymmetry": 0.59, "Vzz_axis": "along a", "isotope": "197Au", "quadrupole_coupling_size_MHz": 233, "highest_NQR_line_MHz": 123}, "Au2": {"Vzz_1e21_V_per_m2": -13.3, "asymmetry": 0.46, "Vzz_axis": "along b (towards a neighbouring Au)", "isotope": "197Au", "quadrupole_coupling_size_MHz": 176, "highest_NQR_line_MHz": 91.1}, "Au3": {"Vzz_1e21_V_per_m2": -13.7, "asymmetry": 0.8, "Vzz_axis": "towards a neighbouring Au", "isotope": "197Au", "quadrupole_coupling_size_MHz": 181, "highest_NQR_line_MHz": 99.9}, "Zn1": {"Vzz_1e21_V_per_m2": -0.75, "asymmetry": 0.66, "isotope": "67Zn", "quadrupole_coupling_size_MHz": 2.23, "highest_NQR_line_MHz": 0.624}, "Zn2": {"Vzz_1e21_V_per_m2": 2.84, "asymmetry": 0.02, "isotope": "67Zn", "quadrupole_coupling_size_MHz": 8.37, "highest_NQR_line_MHz": 2.51}}}, "ground_state": {"method": "r²SCAN", "program": "dft", "energy_above_hull_meV_per_atom": 81, "magnetic_order": "none"}, "notes_on_the_results": {"notes": ["By Löwdin's projections in the DFT code, Au1's d orbitals hold 9.77 electrons, and dxy + dx²−y² − (dxz + dyz)/2 − dz² is −0.04, with z along the axis of Vzz; Au2's d orbitals hold 9.77 electrons, and dxy + dx²−y² − (dxz + dyz)/2 − dz² is +0.05, with z along the axis of Vzz; Au3's d orbitals hold 9.77 electrons, and dxy + dx²−y² − (dxz + dyz)/2 − dz² is +0.04, with z along the axis of Vzz. These counts move charge from anions to cations, so they compare only between sites with like neighbours, and to about 0.03 electron. A positive imbalance makes Vzz more positive, but uneven p orbitals, which aren't counted, often outweigh it.", "The gradient at Au1, Au2 and Au3 is less sure than the known error says. Those of linear gold(I) were 11 to 38% too small, and those of square-planar gold(III) up to 1.9 mm/s off, most of all where the measured one is near zero.", "At Cu, Zn1 and Zn2, a coarser mesh of k-points may change the gradient by up to a quarter, or by 0.04 × 10²¹ V/m² where it is small."]}, "run_times": {"this_property": ["r²SCAN single point with electric field gradients (13 atoms, 864 k-points): 2.1 min on 4 vCPUs (Intel Xeon).", "r²SCAN single point with electric field gradients on a coarser k-mesh as a check (13 atoms, 384 k-points): 68 s on 4 vCPUs (Intel Xeon).", "r²SCAN single point (13 atoms, 384 k-points): 32 s on 16 vCPUs (Intel Xeon).", "Together these used 22 vCPU-minutes."]}}